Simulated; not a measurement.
{"step": "MoI4* → MoI3* + I*", "covered_by": "Si*, 12 in the cell, or 8.9 a nm²", "face": "Mo₃Si(110)", "about": "Part of a network of reactions for the thermal atomic layer deposition of Mo3Si on itself. The slab was cut from the crystal at rev-vdW-DF2's lattice (a = 4.891 Å), and is 6.7 Å thick, with its lowest 44% of atoms held and Si outermost. In rev-vdW-DF2 it had the lowest surface energy of 15 endings of 5 low-index faces that aren't polar, each in its smallest cell, at chemical potentials midway between those of the film's equilibria with its two neighbouring solids. In rev-vdW-DF2's tests of this slab with Cl, CO and an adatom, a finer k-mesh than the energies' moved an energy of adsorption by up to 0.008 eV (0.5%), a wider cell (where the site was the same) by 0.005 eV (0.3%), and more held layers by 0.05 eV (3.1%), where the percentages are of those energies' mean size.", "method": "Plane-wave PAW DFT in our DFT code. rev-vdW-DF2 made the structures and vibrations, from starts that learned potentials proposed, and r²SCAN+rVV10, optB88-vdW and RPBE are single points on those structures. optB88-vdW is close kin to rev-vdW-DF2, so their agreement shows little. RPBE has no dispersion, so it binds large fragments too weakly, to the slab and to each other. A star marks what is adsorbed. Energies are electronic, with no zero-point energy unless they say so. PET-MAD ran with D3 dispersion. The slab is Mo48Si24, with its lowest 32 atoms held, in a cell of 1.35 nm² by 25 Å, with a dipole correction. Its k-mesh is 2×2 shifted for structures and 3×3 shifted for energies, which are extrapolated from a Gaussian smearing of 0.2 eV. Each energy had a search for lower electronic states. rev-vdW-DF2's also tested for a magnet, and the other methods have spin only where it found one. In a bond or a structure the slab's atoms are marked (s) and the layer's (l), and z is from the slab's highest atom under the layer alone. Atoms count as bonded within 1.22 times the sum of their covalent radii plus 0.1 Å, and hollows of different stacking aren't told apart. Wavenumbers are with the slab held still, so by the reduced mass the stretch of a bond to one of its atoms is too low, by up to about half where that atom is much the lighter. The layer is held still too, so the stretch of a heavy atom's bond to one of its light atoms can be several times too low. The layer serves as the surface. Its atoms stay near their places in the lowest arrangement found in which all touch the slab, and none of the slab's moves by over about 1.8 Å. Each energy is taken against that layer alone. Whatever the equation names is added to the whole layer. Whether such a layer would form, or last at a process's temperature, isn't tested here. Each reactant and product is at its lowest found, in a cell of its own with the whole layer.", "the_layer_alone_in_rev-vdW-DF2": {"copies_by_their_bonds": {"Si to 3 Mo and 2 Si": 6, "Si to 2 Mo and 2 Si": 4, "Si to 3 Mo and 1 Si": 2}, "contacts_of_bonding_length_between_copies": {"Si–Si": 9}}, "search": "The learned potential PET-MAD began 18 scans and 40 guesses with the bonds half made, and refined the lowest. DFT tried 2 of its lowest paths, and a lower one may exist. Moves between sites are taken to be faster than the step.", "known_errors": ["Against 15 barriers of small molecules on Ru, Rh, Ir and NiAl, derived from measurements (three are those of functionals that match molecular beams, one of them RPBE), the mean absolute error was 0.41 eV (46% of the mean size) in rev-vdW-DF2, 0.50 (55%) in r²SCAN+rVV10, 0.35 (39%) in optB88-vdW and 0.16 (18%) in RPBE. On average rev-vdW-DF2 put the 7 from the gas 0.56 eV (77%) too low, the 5 splittings on the surface 0.29 eV (31%) too low and the 3 recombinations 0.28 eV (22%) too high. In rev-vdW-DF2, 29 differences between them of over 0.2 eV (0.87 on average) were 58% off, and 86% had the right sign. So rev-vdW-DF2 missed our pass mark (0.2 eV and 25%, with differences under 50% off and 85% right in sign). RPBE met it. Trends between faces are barely tested. No measured case had a halogen, a precursor or a large ligand, or was on Mo or a silicide.", "In all 26 whole reactions that were checked against tabulated enthalpies (of metal halides, carbonyls and RuO₄), all four methods put the way from the gaseous precursor to the film too far uphill, by a mean 1.6 to 1.9 eV a molecule (47% to 57% of the mean size). Their spread doesn't show this error, and how it's shared among the steps is unknown.", "That check is of clean faces. Among spectators only two values were checked, water's binding among O on Ru and CO's barrier to burning among O on Rh (with 0.44 of a layer, against the measured 0.5), and the mean absolute error was 0.18 eV (20% of the mean size) in rev-vdW-DF2, 0.33 (37%) in r²SCAN+rVV10, 0.18 (21%) in optB88-vdW and 0.27 (30%) in RPBE. These are too few for a pass.", "A lower arrangement may exist. A fragment that is no step's reactant has seldom had such a start.", "Of 161 random states and tops on covered faces, a search twice as long from another seed found one lower by over 0.1 eV for 29 (18%), by 1.12 eV at most, and only a higher one for 25. It found one for 1 of the 2 that had none.", "In 14 random cases with no spin in the narrower cells, VASP's r²SCAN+rVV10 gave the saddles' heights over their two ends within 0.008 eV of this program's on average (1.0% of their mean size), and 0.04 eV at worst."], "outcome": "The top is a saddle that was converged on DFT's forces, with a negative curvature along its mode. DFT relaxations from its two sides gave the structures before and after it. Those could stop at 0.05 eV/Å, so either may be a shelf and no true minimum.", "top_above_the_reactants_eV": {"covered": {"rev-vdW-DF2": 0.13, "r²SCAN+rVV10": 0.18, "optB88-vdW": 0.1, "RPBE": 0.09, "range": "0.09 eV, 72% of their mean size (0.08 eV without RPBE)"}, "clean": {"rev-vdW-DF2": 0.27, "r²SCAN+rVV10": 0.3, "optB88-vdW": 0.27, "RPBE": 0.33}}, "top_above_the_free_molecule_eV": {"covered": {"rev-vdW-DF2": -2.73, "r²SCAN+rVV10": -2.53, "optB88-vdW": -2.6, "RPBE": -0.71, "range": "2.02 eV, 94% of their mean size (0.20 eV without RPBE)", "signs": "agree"}, "clean": {"rev-vdW-DF2": -3.78, "r²SCAN+rVV10": -3.51, "optB88-vdW": -3.67, "RPBE": -1.71}}, "rise_of_the_top_from_the_clean_face_eV": {"rev-vdW-DF2": 1.05, "r²SCAN+rVV10": 0.98, "optB88-vdW": 1.07, "RPBE": 0.99, "range": "0.09 eV, 9% of their mean size (0.09 eV without RPBE)", "signs": "agree"}, "rates": {"about": "By transition-state theory, at kT/h over the highest in free energy of the top and the two sides, with no tunnelling, diffusion or count of equivalent paths. Where two fragments meet, a constant is per site, and is to be multiplied by both coverages. The adsorbate's atoms vibrate harmonically on a rigid slab, with imaginary modes and those under 50 cm⁻¹ raised to that, which understates the entropy of what is loosely bound. They leave out the layer's own vibrations and the entropy of its arrangements. The products apart have no energy here, so no rise to them is counted.", "°C": [200, 300, 400], "forward": {"rev-vdW-DF2_zero_point_change_to_the_top_eV": 0.0, "rev-vdW-DF2_prefactor_over_the_top_at_300_°C_per_s": "1.8e+12", "log10_rate_constant_per_s": {"rev-vdW-DF2": [10.9, 11.2, 11.3], "r²SCAN+rVV10": [10.4, 10.7, 10.9], "optB88-vdW": [11.2, 11.4, 11.5], "RPBE": [11.3, 11.5, 11.6], "range": [0.9, 0.8, 0.7], "range_without_RPBE": [0.8, 0.7, 0.6]}}, "from_the_gas": {"about": "Of an ideal gas that is trapped at every collision, and then either leaves or takes this step, on 15 sites a nm².", "collisions_per_site_and_s_at_10_Pa": [3300.0, 3000.0, 2800.0], "log10_chance_per_collision": {"rev-vdW-DF2": [0.0, 0.0, 0.0], "r²SCAN+rVV10": [0.0, 0.0, 0.0], "optB88-vdW": [0.0, 0.0, 0.0], "RPBE": [-0.1, -0.8, -1.5], "range": [0.1, 0.8, 1.5], "range_without_RPBE": [0.0, 0.0, 0.0]}}}, "in_rev-vdW-DF2": {"apart": {"MoI4*": "Mo to 1 Mo and 4 Si; I to 1 Si (×2); I to 1 Mo and 1 Si", "I*": "I to 1 Si"}, "along_the_path": {"before": {"eV_against_the_top_on_the_structures_mesh": -0.12, "parting_Mo1–I5_Å": 3.0, "bonded": "Mo to 1 Mo and 4 Si; I to 1 Mo and 1 Si; I to 1 Si (×2)"}, "top": {"eV_against_the_top_on_the_structures_mesh": 0.0, "parting_Mo1–I5_Å": 3.73, "bonded": "Mo to 1 Mo and 4 Si; I to 1 Mo; I to 1 Si (×2)"}, "after": {"eV_against_the_top_on_the_structures_mesh": -0.25, "parting_Mo1–I5_Å": 5.21, "bonded": "Mo to 1 Mo and 4 Si; I to 1 Mo; I to 1 Si"}}, "at_the_top": {"bonds_to_the_slab_Å": {"Mo1–Si(s)": [2.48], "Mo1–Si(l)": [2.49, 2.54, 2.73], "Mo1–Mo(s)": [3.35], "I2–Mo(s)": [2.96], "I3–Si(l)": [2.78], "I5–Si(l)": [2.63]}, "own_bonds_Å": {"Mo1–I2": 2.73, "Mo1–I3": 2.77, "Mo1–I4": 2.79}, "bader_charge_e": -0.68, "bader_charges_e": {"Mo1": 0.59, "I2": -0.27, "I3": -0.26, "I4": -0.38, "I5": -0.37}, "work_function_eV": {"the_layer_alone": 4.97, "with_it": 5.2}, "wavenumbers_cm-1": "18i 25 33 36 52 63 76 83 90 98 102 117 169 204 223", "structure_Å": "Mo1 0.00 0.00 2.24; I2 0.77 -2.61 2.45; I3 -1.44 2.09 3.35; I4 1.92 0.73 4.13; I5 -2.78 -1.83 3.93; Mo(s) 0.74 -1.90 -0.42; Si(s) -0.89 0.15 -0.07; Si(l) 2.16 -0.22 0.91; Si(l) -2.55 -0.70 1.56; Si(l) 0.75 1.86 0.76; Si(l) -2.42 2.80 0.85"}}, "doubts": ["Some of these results are doubtful; see the notes after them."], "notes_on_the_results": {"doubts": ["On PET-MAD 28 of 64 starts of MoI4* on the clean face broke up, so it may split as it lands. Its state is only the lowest that stayed whole."]}, "run_times": ["a search for a fragment's layers with the learned potential PET-MAD (104 atoms): 2,033 s on 16 vCPUs (AMD EPYC).", "anneals by molecular dynamics, and relaxations with a learned potential, and not DFT (84 atoms): 94 s on one shared H100.", "relaxations with a learned potential, and not DFT (84 atoms): 1 s on one shared H100.", "rev-vdW-DF2 relaxation of a slab in our DFT code, 5 runs (84 atoms): 54 to 131 s each on 16 vCPUs (AMD EPYC, Intel Xeon).", "rev-vdW-DF2 single point on a slab in our DFT code, with a search for lower electronic states, 4 runs (84 to 89 atoms): 22 to 727 s each on 16 vCPUs (AMD EPYC, Intel Xeon).", "a search for a fragment's poses with the learned potential PET-MAD (89 atoms): 1,548 s on 16 vCPUs (Intel Xeon).", "a search for a step's saddles with the learned potential PET-MAD (89 atoms): 1,204 s on 16 vCPUs (Intel Xeon).", "rev-vdW-DF2 search for a saddle and its ends in our DFT code, with the learned potential PET-MAD choosing the steps (89 atoms): 729 s on 16 vCPUs (AMD EPYC).", "r²SCAN+rVV10 single point on a slab in our DFT code, with a search for lower electronic states, 2 runs (84 to 89 atoms): 233 to 278 s each on 16 vCPUs (Intel Xeon).", "optB88-vdW single point on a slab in our DFT code, with a search for lower electronic states, 2 runs (84 to 89 atoms): 70 to 106 s each on 16 vCPUs (Intel Xeon).", "RPBE single point on a slab in our DFT code, with a search for lower electronic states, 2 runs (84 to 89 atoms): 61 to 137 s each on 16 vCPUs (Intel Xeon).", "rev-vdW-DF2 force constants of an adsorbate by finite differences in our DFT code (89 atoms): 628 s on 16 vCPUs (Intel Xeon)."]}